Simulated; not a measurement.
{"formula": "Os2Si3", "space_group": "Pbcn", "property": "point defect", "of": {"defect": "In on Si's site", "site": ["Si", "8d", 0.1324, 0.3965, 0.397]}, "method": {"name": "r²SCAN supercell at one k-point, searched from several starting structures in PBEsol, corrected for its size, and set against HSE06's band edges", "program": "VASP 6.6.1, with our DFT code for the band edges and the permittivity, and pydefect 0.10.1 for the correction", "known_error": "Twenty-four acceptors' levels were 0.26 eV from measured ones on average, and mostly too deep; formation energies were 0.5 eV off for Schottky and Frenkel pairs, nearly all in halides, and a like calculation of neutral oxygen vacancies was 0.8 eV off."}, "notes": ["This method can miss carriers that trap themselves on low-spin Co in its oxides, so it may miss one on Os here, and a shallow level may in truth be deep.", "Only the nearest neighbours are listed, so longer bonds may be left out.", "The remaining notes are on the crystal's structure and ground state.", "In an intermetallic compound, boride, carbide or silicide of a transition metal, the gap in r²SCAN can be too wide as well as too narrow."], "caution": "Some of these results are doubtful; see the notes after them.", "values": {"host_band_gap_eV": 1.42, "stable_charges": [0, -1], "transition_levels": [{"charges": "0/-1", "above_valence_band_eV": 0.0, "below_conduction_band_eV": 1.42, "kind": "shallow acceptor"}], "formation_energy_with_fermi_level_at_valence_band_top_eV": {"0": 1.9, "-1": 1.91}, "formation_energy_with_fermi_level_in_mid_gap_eV": 1.19, "growth_for_these_energies": {"favours_the_defect": "most", "chemical_potentials_from_elements_at_0_K_eV": {"In": -0.09, "Si": -0.74}, "in_equilibrium_with": ["solid OsSi from the Materials Project", "solid OsIn₃ (structure by analogy)"]}}, "structure": {"cell": {"a": 11.188, "b": 8.963, "c": 5.591}, "sites": [["Os", "4c", 0, 0.0374, 0.25], ["Os", "4c", 0, 0.577, 0.25], ["Os", "8d", 0.2449, 0.1871, 0.2377], ["Si", "8d", 0.0742, 0.2048, 0.9427], ["Si", "8d", 0.1324, 0.3965, 0.397], ["Si", "8d", 0.1804, 0.0636, 0.5895]], "relaxed_in": "r²SCAN", "starting_structure": "a calculated one from the Materials Project"}, "ground_state": {"method": "r²SCAN", "program": "our DFT code", "energy_above_hull_meV_per_atom": 0, "magnetic_order": "none"}, "notes_on_the_results": {"notes": ["Charges from +1 to −1 were calculated, in a supercell of 80 atoms whose images lie 10.6 Å apart. There, at one mean-value k-point, away from Γ, VASP relaxed ten defect structures with PBEsol, and then, with r²SCAN, the best at each charge that the defect held. A relaxation stops, often at its first step in the second functional, once it is predicted to gain under 4 meV more in the first or 8 meV in the second, and that gain is counted. One that runs out of steps may have up to 50 meV left. The size correction (after Kumagai and Oba) uses a static permittivity of 43 to 65 by axis. Of three sites it is on the one that is lowest at a charge of −1, by 0.35 and 0.51 eV in PBEsol. Its other charges were started only there, and on another site its levels may differ.", "Aligned by the mean electrostatic potential, HSE06's valence-band top lies 0.29 eV below r²SCAN's, and its conduction-band bottom 0.16 eV above r²SCAN's, whose gap is 0.97 eV with the supercell's settings. These values leave out spin–orbit coupling, which narrows the ground state's gap by 0.09 eV. Unless it is said below, a deep level stays put while those edges move, so its depth changes by that edge's shift.", "The level (0/−1) is shallow: no deeper state of its hole was found by a search that began in PBEsol, and a hydrogen-like model with a calculated band mass of 0.33 free-electron masses binds it by under 0.01 eV.", "At a charge of −1, it has 4 Os at 2.50 to 2.68 Å and 4 Si at 2.81 to 3.00 Å, where Si had 4 Os at 2.34 to 2.48 Å and 4 Si at 2.73 to 3.13 Å.", "With the Fermi level at the valence-band top, the formation energy is 2.21 eV at a charge of +1. By these runs that charge is never stable, and in a larger cell the defect may not keep it.", "The remaining notes are on the crystal's structure and ground state.", "Learned potentials relaxed some other structures of this formula and put them higher, and DFT didn't calculate them, so one may still be lower."]}, "run_times": {"this_property": ["Our DFT code, r²SCAN single point (40 atoms, 16 k-points): 29 s on 4 vCPUs (Intel Xeon).", "Our DFT code, HSE06 single point with band energies (40 atoms, 45 k-points, bands at 2 k-points): 3.7 min on 32 vCPUs (AMD EPYC).", "Our DFT code, r²SCAN single point with band energies (40 atoms, 32 k-points, bands at 4 k-points): 13 s on 16 vCPUs (Intel Xeon).", "Our DFT code, r²SCAN DFPT Γ-point phonons, permittivity and Born charges with their ground state (40 atoms, 54 k-points, 200-point k-mesh for the density and further k-points of its own for the field's response): 5.1 min on 16 vCPUs (AMD EPYC).", "pydefect, finite-size charge corrections, 10 runs: 2 to 3 s each on 4 vCPUs, summing to 22 s.", "Its runs, timed or not, include those on the perfect crystal, and any on an element, but not those behind its hull of competing phases."]}}